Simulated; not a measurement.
{"formula": "La3Ga2Sn3", "space_group": "Cmcm", "property": "relaxed structure and formation energy", "method": {"name": "r²SCAN", "program": "dft", "known_error": "On alloys and other crystals with few anions or none in our tests, it missed measured formation enthalpies by 0.05 eV per atom and volumes by 1.5% on average. Its competing phases and elements may have used any of our builds. Put on one zero, their energies agreed within 0.13 meV per atom in nine of ten, but about one magnetic run in fifty ended in another state."}, "notes": ["A learned potential took the relaxation's first steps, and DFT finished it. No distortion of lower symmetry was looked for, except any that an order of spins or orbitals brings, so the crystal may be unstable against one.", "The values with spin–orbit coupling rest on a further run, with no atom moved. All the others leave it out.", "The hull is built from a list of measured and predicted phases of these elements, in the same method. Most of those were relaxed by a learned potential and then loosely by DFT, which in a few left the potential's cell as it was.", "The states at the Fermi level are averaged over about 0.1 eV.", "A label such as La1 counts that element's sites, in the structure's order.", "The formation energy is relative to double hcp La, α-Ga and grey Sn.", "Our list of phases has no other structure of this formula, so none was compared.", "r²SCAN puts grey tin, the reference for Sn, about 0.1 eV per atom too far below white tin, the metal (against the real difference in Mehl et al., arXiv:2010.07168). So a metal's formation energy can be about 0.1 eV too high for each Sn atom, as our fit to measured intermetallics also finds, with a wide scatter. That changes its energy above the hull only where elemental Sn is a competing phase."], "values": {"formation_energy_eV_per_atom": -0.825, "energy_above_hull_meV_per_atom": 14, "cohesive_energy_eV_per_atom": 4.23, "band_gap_eV": 0.0, "states_at_fermi_level_per_eV_per_atom": 0.32, "unenhanced_sommerfeld_coefficient_mJ_per_K2_per_mol_of_atoms": 0.76, "density_g_per_cm3": 6.89, "volume_Å3_per_atom": 27.47, "magnetic_order": "none", "formation_energy_with_spin_orbit_eV_per_atom": -0.827, "band_gap_with_spin_orbit_eV": 0.0, "states_at_fermi_level_with_spin_orbit_per_eV_per_atom": 0.32, "dimensions_of_bonding": 3, "is_polar": false, "nearest_neighbours_Å": {"Ga–Sn": 2.89, "Sn–Sn": 2.94, "La–Ga": 3.1, "La–Sn": 3.26}, "neighbours": {"La1": "4 Ga (2 at 3.10 and 2 at 3.45 Å) and 5 Sn (1 at 3.26, 2 at 3.36 and 2 at 3.55 Å)", "La2": "6 Sn (2 at 3.27, 2 at 3.33 and 2 at 3.52 Å) and 4 Ga (2 at 3.35 and 2 at 3.48 Å)", "Ga": "3 Sn (2 at 2.89 and 1 at 3.08 Å), 6 La at 3.10 to 3.48 Å and 1 Ga at 3.35 Å", "Sn1": "2 Sn at 2.94 Å, 2 Ga at 3.08 Å and 5 La (1 at 3.26 and 4 at 3.33 Å)", "Sn2": "2 Ga at 2.89 Å, 1 Sn at 2.94 Å and 6 La at 3.27 to 3.55 Å"}, "lowest_mixture_of_other_formulas": [{"formula": "LaGaSn", "space_group": "P3m1", "share_of_atoms": 0.75, "formation_energy_eV_per_atom": -0.811, "structure_is_from": "Alexandria"}, {"formula": "LaSn", "space_group": "Cmcm", "share_of_atoms": 0.25, "formation_energy_eV_per_atom": -0.919, "structure_is_from": "the Materials Project"}], "energy_above_that_mixture_meV_per_atom": 14}, "structure": {"cell": {"a": 10.301, "b": 8.311, "c": 10.269}, "sites": [["La", "4c", 0, 0.1409, 0.25], ["La", "8e", 0.2964, 0, 0], ["Ga", "8f", 0, 0.192, 0.5492], ["Sn", "4c", 0, 0.5332, 0.25], ["Sn", "8g", 0.1966, 0.79, 0.25]], "relaxed_in": "r²SCAN", "before_relaxation": {"source": "a guess, made by putting other elements into another crystal's structure, and relaxing or resizing it with learned potentials", "space_group": "Cmcm", "cell": {"a": 10.275, "b": 8.299, "c": 10.357}, "sites": [["La", "4c", 0, 0.1446, 0.25], ["La", "8e", 0.2962, 0, 0], ["Ga", "8f", 0, 0.1896, 0.55], ["Sn", "4c", 0, 0.5327, 0.25], ["Sn", "8g", 0.1949, 0.7919, 0.25]]}}, "notes_on_the_results": {"notes": ["The relaxed crystal is itself among the listed phases, one built by analogy with a form of Sm₃Ga₂Sn₃.", "No lower state came from starting with parallel spins."]}, "run_times": {"relaxation_and_ground_state": ["The learned potential PET-MAD, first guess at the structure, which DFT may not use (16 atoms): 10 s on 4 vCPUs (Intel Xeon).", "r²SCAN single point, 2 runs (16 atoms): 18 s (96 k-points, light settings) and 38 s (32 k-points, spin-polarised) on 4 vCPUs (AMD EPYC).", "r²SCAN single point, 3 runs (16 atoms): from 12 s (96 k-points, spin-polarised, light settings) to 19 s (192 k-points) on 16 vCPUs (AMD EPYC), summing to 44 s.", "r²SCAN relaxation (16 atoms, 96 k-points, 7 steps): 21 s on 16 vCPUs (AMD EPYC).", "r²SCAN single point with band energies (16 atoms, 108 k-points, bands at 109 k-points): 26 s on 16 vCPUs (AMD EPYC).", "r²SCAN single point with density of states (16 atoms, 63 k-points, 504-point k-mesh for the density of states): 24 s on 16 vCPUs (AMD EPYC).", "r²SCAN+SOC single point with density of states (16 atoms, 63 k-points, 504-point k-mesh for the density of states): 79 s on 16 vCPUs (AMD EPYC).", "Together these used 56 vCPU-minutes."]}}